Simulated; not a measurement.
{"series": "interstitial H beside site 216 in a stack of amorphous Al₂O₃ on amorphous InGaZnO₄, and in stacks made from the same glass, by the channel's share of In among In and Ga", "what_changes": "the channel's share of In among In and Ga, and with it the glass's own bonds and built-in field, as it rearranged when its cations were replaced. So a change between members is partly an accident of this small cell, and needn't have the sign of the mean over a film", "about": "These values are gathered from the members' own records, and the series may have further members that aren't given here. A pair of members is compared in the methods that have both. The methods disagree on it if two put it in opposite orders, each by more than any stated margin, and it's otherwise too close to tell if one is within that margin. Signs are counted likewise. A percentage is null where the mean size is within the margin. Agreement between methods doesn't show that they're right.", "quantities": [{"quantity": "the formation energy of charge −1, in eV, with atoms exchanged with their elements and the Fermi level at the valence edge that each member names", "methods_and_checks": ["Plane-wave PAW DFT, with waves that fade out about a cutoff of 510 eV and end at 561, the one k-point (¼, ¼, ¼) and 0.01 eV of Gaussian smearing. The meta-GGA r²SCAN and the screened hybrid HSE06 each relaxed all the atoms, at a fixed lattice. Each cell is a periodic stack of 200 to 350 atoms or so, and a charge's images are corrected for in a model of layered dielectrics. Each charge has the lowest form that a search found near that site with the charge kept at the defect. Where a level lies outside the stack's gap, one of its charges is only metastable, and may lie several eV over a form that gives its carrier to the bands. A layer's band edges are calculated apart, in the same functional on a k-mesh, and lined up by the potential at its inner atoms. They are the bulk material's, and lack a thin layer's confinement, though a monolayer's are those of the lone sheet. A crystal's have r²SCAN's shift from spin–orbit coupling, which nothing else has, and a glass's lie in the tails of its bands. Against 10 measured levels of dangling bonds at Si and SiC under SiO₂, HSE06 was 0.58 eV off on average (28% of the gap). That failed our check, as it did no better between like cases than predicting no change. On Si its +1/0 levels were on average 0.31 eV too low (28%), and its 0/−1 levels 0.13 eV too high (12%). On SiC those of a C adatom over a second-layer C, which may not be the measured centre, were 2.01 eV too high (62%). Against 46 measured levels of main-group defects in bulk crystals, placed in the middle of such stacks' channels, HSE06 gave a value for 43, and was 0.13 eV off on average (7% of the gap). That missed our marks, but beat predicting no change between like cases. Against 24 measured levels of transition metals placed likewise, HSE06 was 0.18 eV off on average (13% of the gap). That passed our check. Against 9 measured levels in insulators, which are less surely assigned, HSE06 gave a value for 7, and was 0.54 eV off on average (8% of the insulator's calculated gap), mostly too low. That missed our marks, but beat predicting no change between like cases. Against 36 measured valence offsets at insulators, HSE06 was 0.73 eV off on average (36% of their size), mostly too low. That missed our marks, but beat predicting no change between like cases. HSE06's isotropic hyperfine couplings were a median of 22% from 9 measured ones. That missed our marks, but beat predicting no change between like cases."], "members": [{"member": "25%: interstitial H, 0.6 Å into the amorphous InGa₃Zn₂O₈ from interface 1, amorphous InGa₃Zn₂O₈ under amorphous Al₂O₃ (started beside O216), from the valence edge of amorphous InGa₃Zn₂O₈", "HSE06": 3.94, "HISS": 4.59, "r²SCAN": 2.92}, {"member": "50%: interstitial H, 0.8 Å into the amorphous InGaZnO₄ from interface 1, amorphous InGaZnO₄ under amorphous Al₂O₃ (started beside O216), from the valence edge of amorphous InGaZnO₄", "note": "In charge −1 the atoms ended in different forms in HSE06 and r²SCAN, so part of their difference is one of structure.", "HSE06": 4.34, "HISS": 4.86, "r²SCAN": 3.44}, {"member": "75%: interstitial H, 1.9 Å into the amorphous In₃GaZn₂O₈ from interface 1, amorphous In₃GaZn₂O₈ under amorphous Al₂O₃ (started beside O216), from the valence edge of amorphous In₃GaZn₂O₈", "note": "In HSE06's charge −1 the H is no atom or hydride, but still a proton on an anion, and each electron beyond charge +1 lies on the stack's own atoms beside it.", "HSE06": 2.61, "HISS": 3.37, "r²SCAN": 1.74}], "agreement": {"margin": 0.05, "all methods": {"on_each_member's_sign": {"agree": 3, "disagree": 0}, "on_each_pair's_order": {"agree": 3, "disagree": 0}}, "HISS against HSE06": {"on_each_member's_sign": {"agree": 3, "disagree": 0}, "on_each_pair's_order": {"agree": 3, "disagree": 0}, "mean_difference": 0.643, "mean_absolute_difference_as_percent_of_the_mean_size": 17.7, "mean_absolute_difference_in_changes_between_members_as_percent_of_their_mean_size": 13.9}, "r²SCAN against HSE06": {"on_each_member's_sign": {"agree": 3, "disagree": 0}, "on_each_pair's_order": {"agree": 3, "disagree": 0}, "mean_difference": -0.93, "mean_absolute_difference_as_percent_of_the_mean_size": 25.6, "mean_absolute_difference_in_changes_between_members_as_percent_of_their_mean_size": 8.7}}}, {"quantity": "the formation energy of charge +1, in eV, with atoms exchanged with their elements and the Fermi level at the valence edge that each member names", "methods_and_checks": ["Plane-wave PAW DFT, with waves that fade out about a cutoff of 510 eV and end at 561, the one k-point (¼, ¼, ¼) and 0.01 eV of Gaussian smearing. The meta-GGA r²SCAN and the screened hybrid HSE06 each relaxed all the atoms, at a fixed lattice. Each cell is a periodic stack of 200 to 350 atoms or so, and a charge's images are corrected for in a model of layered dielectrics. Each charge has the lowest form that a search found near that site with the charge kept at the defect. Where a level lies outside the stack's gap, one of its charges is only metastable, and may lie several eV over a form that gives its carrier to the bands. A layer's band edges are calculated apart, in the same functional on a k-mesh, and lined up by the potential at its inner atoms. They are the bulk material's, and lack a thin layer's confinement, though a monolayer's are those of the lone sheet. A crystal's have r²SCAN's shift from spin–orbit coupling, which nothing else has, and a glass's lie in the tails of its bands. Against 10 measured levels of dangling bonds at Si and SiC under SiO₂, HSE06 was 0.58 eV off on average (28% of the gap). That failed our check, as it did no better between like cases than predicting no change. On Si its +1/0 levels were on average 0.31 eV too low (28%), and its 0/−1 levels 0.13 eV too high (12%). On SiC those of a C adatom over a second-layer C, which may not be the measured centre, were 2.01 eV too high (62%). Against 46 measured levels of main-group defects in bulk crystals, placed in the middle of such stacks' channels, HSE06 gave a value for 43, and was 0.13 eV off on average (7% of the gap). That missed our marks, but beat predicting no change between like cases. Against 24 measured levels of transition metals placed likewise, HSE06 was 0.18 eV off on average (13% of the gap). That passed our check. Against 9 measured levels in insulators, which are less surely assigned, HSE06 gave a value for 7, and was 0.54 eV off on average (8% of the insulator's calculated gap), mostly too low. That missed our marks, but beat predicting no change between like cases. Against 36 measured valence offsets at insulators, HSE06 was 0.73 eV off on average (36% of their size), mostly too low. That missed our marks, but beat predicting no change between like cases. HSE06's isotropic hyperfine couplings were a median of 22% from 9 measured ones. That missed our marks, but beat predicting no change between like cases."], "members": [{"HSE06": -3.33, "HISS": -3.87, "r²SCAN": -2.37}, {"note": "In charge −1 the atoms ended in different forms in HSE06 and r²SCAN, so part of their difference is one of structure.", "HSE06": -3.71, "HISS": -4.3, "r²SCAN": -2.79}, {"note": "In HSE06's charge −1 the H is no atom or hydride, but still a proton on an anion, and each electron beyond charge +1 lies on the stack's own atoms beside it.", "HSE06": -3.29, "HISS": -3.91, "r²SCAN": -2.3}]}, {"quantity": "the level +1/−1, in eV over the valence edge that each member names", "methods_and_checks": ["Plane-wave PAW DFT, with waves that fade out about a cutoff of 510 eV and end at 561, the one k-point (¼, ¼, ¼) and 0.01 eV of Gaussian smearing. The meta-GGA r²SCAN and the screened hybrid HSE06 each relaxed all the atoms, at a fixed lattice. Each cell is a periodic stack of 200 to 350 atoms or so, and a charge's images are corrected for in a model of layered dielectrics. Each charge has the lowest form that a search found near that site with the charge kept at the defect. Where a level lies outside the stack's gap, one of its charges is only metastable, and may lie several eV over a form that gives its carrier to the bands. A layer's band edges are calculated apart, in the same functional on a k-mesh, and lined up by the potential at its inner atoms. They are the bulk material's, and lack a thin layer's confinement, though a monolayer's are those of the lone sheet. A crystal's have r²SCAN's shift from spin–orbit coupling, which nothing else has, and a glass's lie in the tails of its bands. Against 10 measured levels of dangling bonds at Si and SiC under SiO₂, HSE06 was 0.58 eV off on average (28% of the gap). That failed our check, as it did no better between like cases than predicting no change. On Si its +1/0 levels were on average 0.31 eV too low (28%), and its 0/−1 levels 0.13 eV too high (12%). On SiC those of a C adatom over a second-layer C, which may not be the measured centre, were 2.01 eV too high (62%). Against 46 measured levels of main-group defects in bulk crystals, placed in the middle of such stacks' channels, HSE06 gave a value for 43, and was 0.13 eV off on average (7% of the gap). That missed our marks, but beat predicting no change between like cases. Against 24 measured levels of transition metals placed likewise, HSE06 was 0.18 eV off on average (13% of the gap). That passed our check. Against 9 measured levels in insulators, which are less surely assigned, HSE06 gave a value for 7, and was 0.54 eV off on average (8% of the insulator's calculated gap), mostly too low. That missed our marks, but beat predicting no change between like cases. Against 36 measured valence offsets at insulators, HSE06 was 0.73 eV off on average (36% of their size), mostly too low. That missed our marks, but beat predicting no change between like cases. HSE06's isotropic hyperfine couplings were a median of 22% from 9 measured ones. That missed our marks, but beat predicting no change between like cases."], "members": [{"member": "25%: interstitial H, in charge +1, 3.5 Å into the amorphous InGa₃Zn₂O₈ from interface 1, amorphous InGa₃Zn₂O₈ under amorphous Al₂O₃; in charge −1, 0.6 Å into the amorphous InGa₃Zn₂O₈ from interface 1, amorphous InGa₃Zn₂O₈ under amorphous Al₂O₃ (started beside O216), from the valence edge of amorphous InGa₃Zn₂O₈", "HSE06": 3.63, "HISS": 4.23, "TASK": 2.73, "r²SCAN": 2.64}, {"member": "50%: interstitial H, in charge +1, 0.8 Å into the amorphous InGaZnO₄ from interface 1, amorphous InGaZnO₄ under amorphous Al₂O₃; in charge −1, 0.8 Å into the amorphous InGaZnO₄ from interface 1, amorphous InGaZnO₄ under amorphous Al₂O₃ (started beside O216), from the valence edge of amorphous InGaZnO₄", "note": "In charge −1 the atoms ended in different forms in HSE06 and r²SCAN, so part of their difference is one of structure.", "HSE06": 4.02, "HISS": 4.58, "TASK": 3.3, "r²SCAN": 3.11}, {"member": "75%: interstitial H, in charge +1, 2.5 Å into the amorphous In₃GaZn₂O₈ from interface 1, amorphous In₃GaZn₂O₈ under amorphous Al₂O₃; in charge −1, 1.9 Å into the amorphous In₃GaZn₂O₈ from interface 1, amorphous In₃GaZn₂O₈ under amorphous Al₂O₃ (started beside O216), from the valence edge of amorphous In₃GaZn₂O₈", "note": "In HSE06's charge −1 the H is no atom or hydride, but still a proton on an anion, and each electron beyond charge +1 lies on the stack's own atoms beside it.", "HSE06": 2.95, "HISS": 3.64, "TASK": 2.29, "r²SCAN": 2.02}], "agreement": {"margin": 0.05, "HISS against HSE06": {"on_each_member's_sign": {"agree": 3, "disagree": 0}, "on_each_pair's_order": {"agree": 3, "disagree": 0}, "mean_difference": 0.617, "mean_absolute_difference_as_percent_of_the_mean_size": 17.5, "mean_absolute_difference_in_changes_between_members_as_percent_of_their_mean_size": 12.1}, "TASK against HSE06": {"on_each_member's_sign": {"agree": 3, "disagree": 0}, "on_each_pair's_order": {"agree": 3, "disagree": 0}, "mean_difference": -0.76, "mean_absolute_difference_as_percent_of_the_mean_size": 21.5, "mean_absolute_difference_in_changes_between_members_as_percent_of_their_mean_size": 22.4}, "r²SCAN against HSE06": {"on_each_member's_sign": {"agree": 3, "disagree": 0}, "on_each_pair's_order": {"agree": 3, "disagree": 0}, "mean_difference": -0.943, "mean_absolute_difference_as_percent_of_the_mean_size": 26.7, "mean_absolute_difference_in_changes_between_members_as_percent_of_their_mean_size": 7.5}}}]}